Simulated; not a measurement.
{"formula": "KBrCl2", "space_group": "P2_1/c", "property": "Bader charges", "method": {"name": "r²SCAN+rVV10, with Bader's analysis of the density", "program": "our DFT code", "known_error": "In our tests on over 100 crystals, our DFT code's and VASP's mean charges of an element differed by 0.01 e in the median, and by about 0.3 e at most, in perchlorates, where our DFT code's match a calculation with all the electrons."}, "notes": ["A Bader charge is not an oxidation state: in a salt it's usually smaller, and in an alloy it also counts how the atoms share the space.", "Our own script averages the atoms' charges, and gives any maximum of the density on a bond between two like atoms of a non-metal or metalloid to those atoms.", "The remaining notes are on the crystal's structure and ground state.", "The gap of a halide in r²SCAN+rVV10 is typically 25 to 35% too narrow, by our tests."], "caution": "The crystal's structure or ground state is in some doubt; see the notes after the results.", "structure": {"cell": {"a": 8.428, "b": 9.75, "c": 11.753, "beta": 105.5}, "sites": [["K", "4e", 0.0225, 0.1865, 0.4002], ["K", "4e", 0.446, 0.1153, 0.186], ["Br", "4e", 0.152, 0.5139, 0.3833], ["Br", "4e", 0.286, 0.5721, 0.919], ["Cl", "4e", 0.0644, 0.1804, 0.147], ["Cl", "4e", 0.2722, 0.024, 0.6049], ["Cl", "4e", 0.37, 0.1568, 0.9114], ["Cl", "4e", 0.2916, 0.6608, 0.7287]], "relaxed_in": "r²SCAN+rVV10", "starting_structure": "a calculated one from the Open Quantum Materials Database"}, "values": {"mean_charges_e": {"K": 0.87, "Br": 0.1, "Cl": -0.49}, "mean_basin_volumes_Å3": {"K": 20.8, "Br": 33.0, "Cl": 31.3}}, "ground_state": {"method": "r²SCAN+rVV10", "program": "our DFT code", "energy_above_hull_meV_per_atom": 0, "magnetic_order": "none"}, "notes_on_the_results": {"notes": ["The remaining notes are on the crystal's structure and ground state.", "The crystal's relaxation moved far from the starting structure."]}, "run_times": {"this_property": ["Our DFT code, r²SCAN+rVV10 single point with Bader charges (32 atoms, 54 k-points): 14 s on 16 vCPUs (AMD EPYC)."]}}